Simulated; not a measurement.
{"formula": "KSi2P3", "space_group": "C2/c", "property": "relaxed structure and ground state", "method": {"name": "BEEF-vdW", "program": "VASP 6.6.1", "in_general": "The crystal is relaxed with density functional theory in VASP, a plane-wave PAW code, using BEEF-vdW, a nonlocal van der Waals functional that was trained on molecules, solids and surfaces, with spin. DFT starts from a learned potential's guess (PET-MAD or PET-OMat) where that lies near the starting structure, and from the starting structure too where the guess goes far. A few collinear magnetic orders are tried wherever a moment survives, and the relaxation keeps the starting symmetry unless such an order lowers it. All this is at 0 K, for perfectly ordered crystals, without zero-point energy, spin–orbit coupling or a Hubbard U. VASP gives the energies, forces and stresses, and our own optimiser moves the atoms and the cell, with the stress corrected for the finite cutoff."}, "structure": {"cell": {"a": 10.23, "b": 10.229, "c": 21.344, "beta": 96.88}, "sites": [["K", "8f", 0.079, 0.1878, 0.0673], ["K", "8f", 0.1703, 0.4372, 0.4326], ["Si", "4e", 0, 0.0603, 0.25], ["Si", "4e", 0, 0.5647, 0.25], ["Si", "8f", 0.0308, 0.1875, 0.8731], ["Si", "8f", 0.2194, 0.4375, 0.6274], ["Si", "8f", 0.2478, 0.1875, 0.75], ["P", "8f", 0.079, 0.3128, 0.5648], ["P", "8f", 0.102, 0.4307, 0.1853], ["P", "8f", 0.1156, 0.0553, 0.6839], ["P", "8f", 0.1343, 0.1943, 0.3148], ["P", "8f", 0.1487, 0.3196, 0.8161], ["P", "8f", 0.1716, 0.0622, 0.9353]], "relaxed_in": "BEEF-vdW", "starting_structure": "a measured one from the Crystallography Open Database", "before_relaxation": {"space_group": "C2/c", "cell": {"a": 10.133, "b": 10.138, "c": 21.118, "beta": 96.88}, "sites": [["K", "8f", 0.079, 0.1879, 0.067], ["K", "8f", 0.1706, 0.4373, 0.433], ["Si", "4e", 0, 0.061, 0.25], ["Si", "4e", 0, 0.564, 0.25], ["Si", "8f", 0.031, 0.1875, 0.8736], ["Si", "8f", 0.2192, 0.4375, 0.6266], ["Si", "8f", 0.2484, 0.1877, 0.75], ["P", "8f", 0.0787, 0.3125, 0.5639], ["P", "8f", 0.1013, 0.4301, 0.1847], ["P", "8f", 0.1156, 0.0556, 0.6838], ["P", "8f", 0.134, 0.1953, 0.3153], ["P", "8f", 0.1488, 0.3195, 0.8164], ["P", "8f", 0.1718, 0.0623, 0.9361]]}}, "values": {"volume_Å3_per_atom": 23.1, "density_g_per_cm3": 2.25, "formation_energy_eV_per_atom": -0.389, "band_gap_eV": 1.16, "least_direct_gap_eV": 1.23, "magnetic_order": "none"}, "measured": ["Measured at an unlisted temperature: a = 10.133 Å, b = 10.138 Å, c = 21.118 Å and β = 96.88° (Feng et al., Journal of Solid State Chemistry, 2013; COD 1562574). The relaxed volume is 3.0% larger. In the measured cell, the relaxed fractional coordinates put every atom within 0.02 Å of its measured place."], "notes_on_the_results": {"notes": ["Relaxed KSi₂P₃: space group C2/c, 48 atoms in the primitive cell, 23.10 Å³ per atom, 2.25 g/cm³", "Neighbours: K1 and K2 have 8 P at 3.33 to 3.62 Å and 2 K at 3.61 to 3.63 Å. Si1, Si2 and Si5 have 4 P at 2.28 to 2.29 Å [SiP₄ tetrahedron, angles 105 to 117°]. Si3 and Si4 have 4 P at 2.24 to 2.27 Å [SiP₄ tetrahedron, angles 107 to 115°]. P1 and P6 have 2 Si at 2.24 Å (108° apart) and 4 K at 3.33 to 3.62 Å. P2, P3, P4 and P5 have 3 Si at 2.26 to 2.29 Å and 2 K at 3.51 to 3.52 Å. The shortest Si–Si distance is 3.58 Å.", "Formation energy: −0.389 eV per atom, from bcc K (space group Im-3m), Si (space group Fd-3m) and black P (space group Cmce; measured enthalpies usually start from red P or else from white P, which lies higher).", "Magnetism: no moments survive from a start with parallel spins.", "Band gap (BEEF-vdW): 1.16 eV, indirect, from a point near k = (0.27, 0.27, 0) to Γ. At their nearest, the two edges' k-points lie 0.23 Å⁻¹ apart. The least direct gap is 1.23 eV, at a point near k = (0.01, 0.04, −0.06). Here k is in the reciprocal axes of the conventional cell."]}, "run_times": {"this_calculation": ["The learned potential PET-MAD, first guess at the structure, which DFT may not use (48 atoms): 13 s on 4 vCPUs (AMD EPYC).", "VASP, BEEF-vdW single point, 2 runs (48 atoms): 5.4 min (9 k-points, spin-polarised, light settings) and 6.7 min (18 k-points) on 32 vCPUs.", "The learned potential PET-OMat, finite-difference Hessian to precondition DFT's relaxation (48 atoms): 14 s on 4 vCPUs (Intel Xeon).", "VASP, BEEF-vdW relaxation (48 atoms, 9 k-points, 4 steps): 11 min on 32 vCPUs (AMD EPYC).", "VASP, BEEF-vdW single point with band energies (48 atoms, 15 k-points, bands at 162 k-points): 40 min on 32 vCPUs (AMD EPYC).", "Together these used 34 vCPU-hours."]}}